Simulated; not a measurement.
{"formula": "ZnF2", "space_group": "P4_2/mnm", "property": "relaxed structure and ground state", "method": {"name": "r²SCANh", "program": "dft", "in_general": "The crystal is relaxed with density functional theory in a plane-wave PAW code, using r²SCANh, a hybrid of r²SCAN with a tenth of exact exchange, with spin. DFT starts from a learned potential's guess (PET-MAD or PET-OMat) where that lies near the starting structure, and from the starting structure too where the guess goes far. A few collinear magnetic orders are tried wherever a moment survives, and the relaxation keeps the starting symmetry unless such an order lowers it. All this is at 0 K, for perfectly ordered crystals, without zero-point energy, spin–orbit coupling, a Hubbard U or long-range dispersion forces. Here r²SCAN relaxes each crystal first and searches its magnetic orders. r²SCANh then relaxes it again on a coarser k-mesh, and its energy is corrected to the usual mesh by the change that r²SCAN shows between the two. That leaves an error of about 2 meV per atom in an insulator, and up to 20 in a metal. Where both functionals give a crystal no moments and a gap of over 0.15 eV, and r²SCAN shows that the coarser mesh displaces its structure, that is corrected in the same way."}, "values": {"volume_Å3_per_atom": 11.45, "density_g_per_cm3": 5.0, "formation_energy_eV_per_atom": -2.65, "band_gap_eV": 5.55, "least_direct_gap_eV": 5.55, "magnetic_order": "none"}, "structure": {"cell": {"a": 4.693, "c": 3.12}, "sites": [["Zn", "2a", 0, 0, 0], ["F", "4f", 0.3033, 0.3033, 0]], "relaxed_in": "r²SCANh", "starting_structure": "a measured one from the Crystallography Open Database", "before_relaxation": {"space_group": "P4_2/mnm", "cell": {"a": 4.704, "c": 3.134}, "sites": [["Zn", "2a", 0, 0, 0], ["F", "4f", 0.3035, 0.3035, 0]]}}, "measured": ["Measured at 293 K: a = 4.704 Å and c = 3.134 Å (O'Toole and Streltsov, Acta Crystallographica B, 2001; COD 2103615). The relaxed volume is 0.9% smaller. In the measured cell, the relaxed fractional coordinates put every atom within 0.01 Å of its measured place."], "notes_on_the_results": {"notes": ["Relaxed ZnF₂: space group P4_2/mnm, 6 atoms in the primitive cell, 11.45 Å³ per atom, 5.00 g/cm³", "Neighbours: Zn has 6 F (2 at 2.01 and 4 at 2.03 Å) [ZnF₆ octahedron, angles 80 to 100°]. F has 3 Zn (1 at 2.01 and 2 at 2.03 Å). The shortest Zn–Zn distance is 3.12 Å.", "Formation energy: −2.650 eV per atom, from hcp Zn (space group P6_3/mmc) and F₂ molecules.", "Magnetism: no moments.", "r²SCAN had relaxed the crystal to 11.53 Å³ per atom.", "Band gap (r²SCANh): 5.55 eV, direct, at Γ. On this structure r²SCAN's gap is 4.29 eV, and direct."]}, "run_times": {"this_calculation": ["r²SCAN single point, 4 runs (6 atoms): from 1 s (54 k-points) to 13 s (512 k-points) on 4 vCPUs (Intel Xeon), summing to 32 s.", "r²SCAN relaxation (6 atoms, 128 k-points, 4 steps): 5 s on 4 vCPUs (Intel Xeon).", "r²SCANh relaxation (6 atoms, 54 k-points, 4 steps): 14 s on 16 vCPUs (Intel Xeon).", "r²SCAN single point with band energies, 2 runs (6 atoms, 128 k-points): 2 s (bands at 27 k-points) and 3 s (bands at 108 k-points) on 4 vCPUs (Intel Xeon).", "r²SCANh single point with band energies (6 atoms, 64 k-points, bands at 2 k-points): 7 s on 16 vCPUs (Intel Xeon).", "Together these used 8.4 vCPU-minutes."]}}